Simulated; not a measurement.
{"series": "Loss of OMe from MCp(OMe)3 as a radical, in the gas", "what_changes": "the central atom, M", "about": "These values are gathered from the members' own records, and the series may have further members that aren't given here. A pair of members is compared in the methods that have both. The methods disagree on it if two put it in opposite orders, each by more than any stated margin, and it's otherwise too close to tell if one is within that margin. Signs are counted likewise. A percentage is null where the mean size is within the margin. Agreement between methods doesn't show that they're right.", "quantities": [{"quantity": "the reaction's enthalpy at 298 K, in kJ/mol", "methods_and_checks": [{"for": ["TiCp(OMe)3", "ZrCp(OMe)3", "HfCp(OMe)3"], "about": "Single points, in Gaussian bases, on PBE0-D3(BJ) structures, with shared vibrational and spin–orbit terms. CCSD(T) is in a triple-zeta basis, with MP2's correction to quadruple zeta. A member may never have been made. The check that follows covers only the members that are marked as within it. On 30 measured transition metals' bond enthalpies (nearly all to F, Cl or methyl, and none of them to Zr or Hf), ωB97M-V is off by a mean of 18 kJ/mol (4.8%), and passes the marks that were set beforehand."}, {"for": ["SiCp(OMe)3"], "about": "Single points, in Gaussian bases, on PBE0-D3(BJ) structures, with shared vibrational and spin–orbit terms. CCSD(T) is in a triple-zeta basis, with MP2's correction to quadruple zeta. A member may never have been made. The check that follows covers only the members that are marked as within it. On 36 measured main-group bond enthalpies (nearly all to H, halogens or alkyls, and none of them to Ga or In), ωB97M-V is off by a mean of 10 kJ/mol (3.1%), and passes the marks that were set beforehand."}], "members": [{"member": "TiCp(OMe)3", "note": "ωB97M-V's reaction energy is 34 kJ/mol below CCSD(T)'s 374 (both electronic), so the main value is unsure.", "ωB97M-V": 325.5, "PBE0-D3(BJ)": 326.1, "r²SCAN-D4": 351.9, "ωB97M(2)": 353.2, "CCSD(T)": 359.8}, {"member": "ZrCp(OMe)3", "ωB97M-V": 439.5, "PBE0-D3(BJ)": 422.9, "r²SCAN-D4": 422.6, "ωB97M(2)": 444.8, "CCSD(T)": 447.9}, {"member": "HfCp(OMe)3", "ωB97M-V": 463.1, "PBE0-D3(BJ)": 443.1, "r²SCAN-D4": 442.7, "ωB97M(2)": 467.4, "CCSD(T)": 476.0}, {"member": "SiCp(OMe)3", "ωB97M-V": 509.7, "PBE0-D3(BJ)": 476.0, "r²SCAN-D4": 469.8, "ωB97M(2)": 509.8, "CCSD(T)": 514.2}], "agreement": {"margin": 4.0, "all methods": {"on_each_member's_sign": {"agree": 4, "disagree": 0}, "on_each_pair's_order": {"agree": 6, "disagree": 0}}, "PBE0-D3(BJ) against ωB97M-V": {"on_each_member's_sign": {"agree": 4, "disagree": 0}, "on_each_pair's_order": {"agree": 6, "disagree": 0}, "mean_difference": -17.4, "mean_absolute_difference_as_percent_of_the_mean_size": 4.1, "mean_absolute_difference_in_changes_between_members_as_percent_of_their_mean_size": 18.4}, "r²SCAN-D4 against ωB97M-V": {"on_each_member's_sign": {"agree": 4, "disagree": 0}, "on_each_pair's_order": {"agree": 6, "disagree": 0}, "mean_difference": -12.7, "mean_absolute_difference_as_percent_of_the_mean_size": 6.0, "mean_absolute_difference_in_changes_between_members_as_percent_of_their_mean_size": 35.1}, "ωB97M(2) against ωB97M-V": {"on_each_member's_sign": {"agree": 4, "disagree": 0}, "on_each_pair's_order": {"agree": 6, "disagree": 0}, "mean_difference": 9.35, "mean_absolute_difference_as_percent_of_the_mean_size": 2.2, "mean_absolute_difference_in_changes_between_members_as_percent_of_their_mean_size": 14.5}, "CCSD(T) against ωB97M-V": {"on_each_member's_sign": {"agree": 4, "disagree": 0}, "on_each_pair's_order": {"agree": 6, "disagree": 0}, "mean_difference": 15.0, "mean_absolute_difference_as_percent_of_the_mean_size": 3.5, "mean_absolute_difference_in_changes_between_members_as_percent_of_their_mean_size": 16.3}}}, {"quantity": "the length of the bond that breaks, in Å", "methods_and_checks": ["Relaxed in PBE0-D3(BJ), in the DFT code. On 33 measured gas-phase bond lengths, PBE0-D3(BJ) is off by a mean of 0.009 Å (0.5%), and passes the marks that were set beforehand."], "members": [{"member": "TiCp(OMe)3", "PBE0-D3(BJ)": 1.812}, {"member": "ZrCp(OMe)3", "PBE0-D3(BJ)": 1.936}, {"member": "HfCp(OMe)3", "PBE0-D3(BJ)": 1.926}, {"member": "SiCp(OMe)3", "PBE0-D3(BJ)": 1.63}]}]}